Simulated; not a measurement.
{"formula": "BaZn2", "space_group": "C2/m", "property": "plasma frequency and Fermi velocity", "method": {"name": "r²SCAN", "program": "The DFT code and BoltzTraP2 26.3.1", "known_error": "In our tests on 28 metals, its plasma frequencies missed the measured ones by 13% in the median and were mostly too high, most of all in the magnets Fe and FeSn, at 1.7 and 2.6 times the measured."}, "notes": ["BoltzTraP2 interpolated the bands from 2620 irreducible k-points. The sums over the Fermi surface are at 300 K, without spin–orbit coupling. The plasma frequency is Drude's, unscreened. All electrons are taken to have one mean free path λ, which isn't calculated. Correlations that make electrons heavier are left out."], "values": {"plasma_frequency_eV": 2.33, "rms_fermi_velocity_1e5_m_per_s": 3.65, "resistivity_times_mean_free_path_1e-16_ohm_m2": 36.8, "lowest_plasma_frequency_eV": 1.49, "highest_plasma_frequency_eV": 2.72, "resistivity_times_mean_free_path_along_best_axis_1e-16_ohm_m2": 28.8, "resistivity_times_mean_free_path_along_worst_axis_1e-16_ohm_m2": 76.2}, "structure": {"cell": {"a": 10.66, "b": 4.629, "c": 6.929, "beta": 96.13}, "sites": [["Ba", "4i", 0.1223, 0, 0.3148], ["Zn", "4i", 0.1881, 0, 0.8509], ["Zn", "4i", 0.3998, 0, 0.0939]], "relaxed_in": "r²SCAN", "starting_structure": "a calculated one from the Alexandria database"}, "ground_state": {"method": "r²SCAN", "program": "dft", "energy_above_hull_meV_per_atom": 41, "magnetic_order": "none"}, "notes_on_the_results": {"notes": ["The plasma frequency is 2.72 eV at 2° from a, 2.59 along b and 1.49 at 2° from the normal to the ab plane, with a root mean square of 2.33. On their own k-mesh, these sums have 0.44 states per eV and atom at the Fermi level.", "The resistivity times λ is 28.8 × 10⁻¹⁶ Ω m² at 2° from a, 29.6 along b and 76.2 at 2° from the normal to the ab plane, with a harmonic mean of 36.8.", "The remaining notes are on the crystal's structure and ground state.", "Another structure of this formula, one from the Materials Project in space group C2/c, lies 16 meV per atom below the crystal."]}, "run_times": {"this_property": ["r²SCAN single point with band energies, 7 runs (6 atoms, 288 k-points): from 9 s (bands at 138 k-points) to 41 s (bands at 2,620 k-points) on 16 vCPUs (Intel Xeon), summing to 2.1 min.", "BoltzTraP2, band interpolation and Boltzmann transport, 4 runs (6 atoms, 5 bands): from 3 s (138 irreducible k-points) to 35 s (2,620 irreducible k-points) on 4 vCPUs (AMD EPYC), summing to 47 s.", "Together these used 36 vCPU-minutes."]}}